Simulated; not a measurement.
{"formula": "La2CoZnTe", "space_group": "P4/mmm", "property": "relaxed structure and formation energy", "method": {"name": "r²SCAN+rVV10", "program": "dft"}, "notes": ["A learned potential took the relaxation's first steps, and DFT finished it. No distortion of lower symmetry was looked for, except any that an order of spins or orbitals brings, so the crystal may be unstable against one.", "The values with spin–orbit coupling rest on a further run, with no atom moved. All the others leave it out.", "The hull is built from a list of measured and predicted phases of these elements, in the same method. Most of those were relaxed by a learned potential and then loosely by DFT, which in a few left the potential's cell as it was.", "In our tests the cohesive energies of 22 transition metals missed by 0.4 eV per atom on average, and a compound carries its elements' errors in proportion.", "The states at the Fermi level are averaged over about 0.1 eV.", "Our list of phases has no other structure of this formula, so none was compared."], "structure": {"cell": {"a": 5.192, "c": 4.641}, "sites": [["La", "2e", 0, 0.5, 0.5], ["Co", "1b", 0, 0, 0.5], ["Zn", "1a", 0, 0, 0], ["Te", "1c", 0.5, 0.5, 0]], "relaxed_in": "r²SCAN+rVV10", "before_relaxation": {"source": "a calculated one from the Alexandria database", "space_group": "P4/mmm", "cell": {"a": 5.24, "c": 4.697}, "sites": [["La", "2e", 0, 0.5, 0.5], ["Co", "1b", 0, 0, 0.5], ["Zn", "1a", 0, 0, 0], ["Te", "1c", 0.5, 0.5, 0]]}}, "values": {"formation_energy_eV_per_atom": -0.749, "energy_above_hull_meV_per_atom": 119, "cohesive_energy_eV_per_atom": 4.28, "band_gap_eV": 0.0, "states_at_fermi_level_per_eV_per_atom": 0.44, "unenhanced_sommerfeld_coefficient_mJ_per_K2_per_mol_of_atoms": 1.03, "density_g_per_cm3": 7.03, "volume_Å3_per_atom": 25.02, "magnetic_order": "none", "formation_energy_with_spin_orbit_eV_per_atom": -0.745, "band_gap_with_spin_orbit_eV": 0.0, "states_at_fermi_level_with_spin_orbit_per_eV_per_atom": 0.44, "dimensions_of_bonding": 3, "is_polar": false, "nearest_neighbours_Å": {"Co–Zn": 2.32, "La–Co": 2.6, "La–Te": 3.48}, "neighbours": {"La": "2 Co at 2.60 Å (180° apart), 4 Zn at 3.48 Å, 4 Te at 3.48 Å and 4 La at 3.67 Å", "Co": "2 Zn at 2.32 Å (180° apart) and 4 La at 2.60 Å", "Zn": "2 Co at 2.32 Å (180° apart)", "Te": "8 La at 3.48 Å [distorted TeLa₈ cube]"}, "lowest_mixture_of_other_formulas": [{"formula": "LaTe", "space_group": "Fm-3m", "share_of_atoms": 0.4, "formation_energy_eV_per_atom": -1.842, "structure_is_from": "the Materials Project"}, {"formula": "LaCo2Zn", "space_group": "Pmma", "share_of_atoms": 0.267, "formation_energy_eV_per_atom": -0.167, "structure_is_from": "Alexandria"}, {"formula": "LaZn2", "space_group": "Imma", "share_of_atoms": 0.2, "formation_energy_eV_per_atom": -0.393, "structure_is_from": "the Materials Project"}, {"formula": "LaCo", "space_group": "P6_3/mmc", "share_of_atoms": 0.133, "formation_energy_eV_per_atom": -0.054, "structure_is_from": "our own calculations"}], "energy_above_that_mixture_meV_per_atom": 119}, "notes_on_the_results": {"notes": ["Through its 4 Te, La shares edges with 8 La, and corners with 12 La (La–Te–La 116 to 180°). That count leaves out Co and Zn.", "The formation energy is relative to double hcp La, ferromagnetic fcc Co (lower in r²SCAN+rVV10 than its usual form), hcp Zn and trigonal Te.", "No lower state came from starting with parallel or opposed spins."], "on_the_method": {"known_error": "On compounds with a large volume per atom in our tests, it missed measured formation enthalpies by 0.06 eV per atom and volumes by 1.7% on average. Its competing phases and elements may have used any of our builds. Put on one zero, their energies agreed within 0.13 meV per atom in nine of ten, but about one magnetic run in fifty ended in another state."}}, "run_times": {"relaxation_and_ground_state": ["The learned potential PET-OMat, first guess at the structure, which DFT may not use (5 atoms): 11 s on 4 vCPUs (AMD EPYC).", "r²SCAN+rVV10 single point, 10 runs: from 8 s (5 atoms, 360 k-points, light settings) to 41 s (10 atoms, 192 k-points, spin-polarised, light settings) on 4 vCPUs (Intel Xeon), summing to 3.4 min.", "r²SCAN+rVV10 single point, 2 runs (10 atoms, spin-polarised, light settings): 5 s (180 k-points) and 16 s (192 k-points) on 16 vCPUs.", "r²SCAN+rVV10 relaxation (5 atoms, 288 k-points, 5 steps): 19 s on 4 vCPUs (Intel Xeon).", "r²SCAN+rVV10 relaxation (5 atoms, 686 k-points, 4 steps): 14 s on 16 vCPUs (Intel Xeon).", "r²SCAN+rVV10 single point with band energies (5 atoms, 360 k-points, bands at 183 k-points): 12 s on 4 vCPUs (Intel Xeon).", "r²SCAN+rVV10 single point with density of states (5 atoms, 224 k-points, 1,792-point k-mesh for the density of states): 15 s on 4 vCPUs (Intel Xeon).", "r²SCAN+rVV10+SOC single point with density of states (5 atoms, 224 k-points, 1,792-point k-mesh for the density of states): 20 s on 16 vCPUs (Intel Xeon).", "Together these used 32 vCPU-minutes."]}}